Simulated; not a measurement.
{"formula": "SrCaB5O9Cl·H2O", "space_group": "P1", "property": "band gap", "method": {"name": "HSE06, without phonons or spin–orbit coupling, but for the values that name the coupling", "program": "dft"}, "notes": ["Coordinates of k are in the reciprocal axes of the conventional cell."], "structure": {"cell": {"a": 6.384, "b": 6.463, "c": 6.602, "alpha": 76.87, "beta": 61.28, "gamma": 60.75}, "sites": [["Sr", "1a", -0.0085, 0.0192, -0.0017], ["Ca", "1a", 0.6705, 0.5347, 0.4598], ["H", "1a", 0.1168, 0.4171, 1.0094], ["H", "1a", 0.8805, 0.5882, -0.0495], ["B", "1a", 0.1889, 0.4231, 0.4506], ["B", "1a", 0.3235, 0.0135, 0.3416], ["B", "1a", 0.5355, 0.9667, 0.89], ["B", "1a", 0.569, 0.0933, 0.4929], ["B", "1a", 0.9751, 0.8628, 0.5511], ["O", "1a", 0.1272, 0.2626, 0.4169], ["O", "1a", 0.2232, 0.853, 0.5085], ["O", "1a", 0.3546, 0.9812, 0.1133], ["O", "1a", 0.4194, 0.3521, 0.4667], ["O", "1a", 0.4331, 0.0264, 0.7319], ["O", "1a", 0.5803, 0.9601, 0.3308], ["O", "1a", 0.8051, 0.8834, 0.8151], ["O", "1a", 0.829, 0.062, 0.4409], ["O", "1a", 0.9358, 0.4496, 0.0447], ["O", "1a", 0.9959, 0.6497, 0.4811], ["Cl", "1a", 0.4663, 0.4813, 0.9254]], "relaxed_in": "r²SCAN", "starting_structure": "a measured one from the Crystallography Open Database"}, "values": {"band_gap_eV": 7.15, "gap_type": "indirect", "valence_top_at": "zone-boundary point k = (0.5, 0.5, 0)", "conduction_bottom_at": "Γ", "least_direct_gap_eV": 7.31, "least_direct_gap_at": "Γ", "band_gap_with_spin_orbit_eV": 7.15}, "ground_state": {"method": "r²SCAN", "program": "dft", "energy_above_hull_meV_per_atom": 0, "band_gap_eV": 6.08, "magnetic_order": "none"}, "notes_on_the_results": {"notes": ["Spin–orbit coupling doesn't change the gap in r²SCAN on this structure, and so is taken not to change HSE06's."], "on_the_method": {"known_error": "In our tests on 19 crystals other than halides to which it gave over 6 eV, HSE06 missed the measured gap, mostly an edge of absorption, by 0.65 eV on average, and was usually too narrow."}}, "run_times": {"this_property": ["HSE06 single point with band energies (20 atoms, 3×3×3 k-mesh, bands at 7 k-points): 21 s on 16 vCPUs (AMD EPYC).", "r²SCAN+SOC single point with band energies (20 atoms, 4×4×4 k-mesh, with a search for the band edges over many further k-points): 62 s on 16 vCPUs (AMD EPYC).", "Together these used 22 vCPU-minutes.", "Of these, the runs added for a study of the band edges with spin–orbit coupling (methods run: r²SCAN+SOC) used 17 vCPU-minutes.", "A calculation may also rest on runs that weren't added for it."]}}